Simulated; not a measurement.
{"formula": "Ba6SnO2", "space_group": "C2/m", "property": "electric field gradients and quadrupole couplings", "method": {"name": "r²SCAN+rVV10", "program": "dft", "known_error": "These runs use the DFT code's usual PAW data, as the ground state did."}, "notes": ["The gradients are for atoms at rest. Vzz is the tensor's principal value of largest size. A coupling is the size of eQVzz/h, for the isotope's tabulated quadrupole moment Q (Stone, IAEA, INDC(NDS)-0833, 2021). A site's number counts its element's sites in the structure's order.", "Spin–orbit coupling is left out, which can move the gradients at and beside Sn. In our tests it moved some heavy elements' by next to nothing, and Bi's in Bi₂Se₃ by over half.", "The gradients are those of the magnetic state, whose order, uneven filling of the orbitals or slight distortion can give a site a gradient or an asymmetry that the structure's symmetry forbids. Where it makes a site's atoms differ, the largest is given. An NQR line leaves out the hyperfine field of that order, which would split it."], "caution": "Some of these results are doubtful; see the notes after them.", "values": {"sites": {"Ba1": {"Vzz_1e21_V_per_m2": -11.9, "asymmetry": 0.46, "isotope": "137Ba", "quadrupole_coupling_size_MHz": 67.7, "highest_NQR_line_MHz": 35.0}, "Ba2": {"Vzz_1e21_V_per_m2": 9.93, "asymmetry": 0.08, "isotope": "137Ba", "quadrupole_coupling_size_MHz": 56.7, "highest_NQR_line_MHz": 28.4}, "Ba3": {"Vzz_1e21_V_per_m2": -10.1, "asymmetry": 0.23, "isotope": "137Ba", "quadrupole_coupling_size_MHz": 57.9, "highest_NQR_line_MHz": 29.2}, "Sn": {"Vzz_1e21_V_per_m2": -5.56, "asymmetry": 0.59}, "O": {"Vzz_1e21_V_per_m2": -1.26, "asymmetry": 0.58, "Vzz_axis": "at 15° to its shortest bond (to Ba)", "isotope": "17O", "quadrupole_coupling_size_MHz": 0.777, "highest_NQR_line_MHz": 0.221}}}, "structure": {"cell": {"a": 15.13, "b": 5.637, "c": 10.974, "beta": 128.05}, "sites": [["Ba", "4i", 0.009, 0, 0.3221], ["Ba", "4i", 0.2871, 0, 0.1337], ["Ba", "4i", 0.3363, 0, 0.7799], ["Sn", "2a", 0, 0, 0], ["O", "4i", 0.1989, 0, 0.8437]], "relaxed_in": "r²SCAN+rVV10", "starting_structure": "a calculated one from the Alexandria database"}, "ground_state": {"method": "r²SCAN+rVV10", "program": "dft", "energy_above_hull_meV_per_atom": 110, "magnetic_order": "ferromagnetic", "kind_of_order_is_decided_in_this_method": false}, "notes_on_the_results": {"notes": ["At Ba1, Ba2, Ba3 and Sn, a coarser mesh of k-points may change the gradient by up to a quarter, or by 0.04 × 10²¹ V/m² where it is small.", "The remaining notes are on the crystal's structure and ground state.", "The magnetic order is undecided, since no order with opposed spins was tried. DFT often gives a metal weak moments that the real one lacks, so this one's may not be real."]}, "run_times": {"this_property": ["r²SCAN+rVV10 single point with electric field gradients (9 atoms, 1,080 k-points, spin-polarised): 91 s on 16 vCPUs (Intel Xeon).", "r²SCAN+rVV10 single point with electric field gradients on a coarser k-mesh as a check (9 atoms, 576 k-points, spin-polarised): 63 s on 16 vCPUs (Intel Xeon).", "Together these used 41 vCPU-minutes."]}}